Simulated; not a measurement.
{"formula": "Fe2GeO4", "space_group": "I4_1/a", "property": "relaxed structure and formation energy", "method": {"name": "r²SCAN+U (U = 2.5 eV on Fe)", "program": "dft", "known_error": "On oxides and halides with a U in our tests, it missed measured formation enthalpies by 0.03 eV per atom and volumes by 1% on average. Its competing phases and elements may have used one too. Put on one zero, their energies agreed within 0.13 meV per atom in nine of ten, but about one magnetic run in fifty ended in another state."}, "notes": ["A learned potential took the relaxation's first steps, and DFT finished it. No distortion of lower symmetry was looked for, except any that an order of spins or orbitals brings, so the crystal may be unstable against one.", "The hull is built from a list of measured and predicted phases of these elements, in the same method. Most of those were relaxed by a learned potential and then loosely by DFT, which in a few left the potential's cell as it was.", "The energies of the metals with a U, and of O₂, F₂ and Cl₂, each have a shift that is fitted to measured formation enthalpies.", "The formation energy is relative to Fe's fitted energy, diamond Ge and O₂'s fitted energy.", "Its gap is called direct or indirect in the zone of the magnetic cell, which is twice as large as the crystal's primitive cell and folds its bands.", "In our tests on oxides, the gap in r²SCAN with a U missed measured ones by 0.5 eV on average, and was about as often too wide as too narrow.", "r²SCAN+U can choose the wrong magnetic order, or give one to a crystal that really has none.", "With a U, an order of the d orbitals can distort a crystal far more than it really does."], "caution": "Some of these results are doubtful; see the notes after them.", "values": {"formation_energy_eV_per_atom": -1.719, "energy_above_hull_meV_per_atom": 0, "band_gap_eV": 1.65, "gap_is_direct": true, "least_direct_gap_eV": 1.65, "density_g_per_cm3": 5.5, "volume_Å3_per_atom": 10.72, "magnetic_order": "antiferromagnetic", "kind_of_order_is_decided_in_this_method": true, "net_moment_μB_per_formula_unit": 0.0, "dimensions_of_bonding": 3, "is_polar": false, "nearest_neighbours_Å": {"Ge–O": 1.78, "Fe–O": 2.11}, "neighbours": {"Fe": "6 O (2 at 2.11 and 4 at 2.15 Å) [FeO₆ octahedron]", "Ge": "4 O at 1.78 Å [GeO₄ tetrahedron]", "O": "1 Ge at 1.78 Å and 3 Fe (1 at 2.11 and 2 at 2.15 Å)"}, "shortest_distances_of_other_pairs_Å": {"Fe–Fe": 2.98, "Fe–Ge": 3.49, "Ge–Ge": 3.65}, "lowest_mixture_of_other_formulas": [{"formula": "FeGeO3", "space_group": "C2/c", "share_of_atoms": 0.714, "formation_energy_eV_per_atom": -1.769, "structure_is_from": "the Materials Project"}, {"formula": "Fe3O4", "space_group": "Imma", "share_of_atoms": 0.25, "formation_energy_eV_per_atom": -1.65, "structure_is_from": "the Materials Project"}, {"formula": "Fe", "share_of_atoms": 0.036}], "energy_above_that_mixture_meV_per_atom": -43}, "measured": ["Measured at an unlisted temperature, in space group Fd-3m: a = 8.413 Å (Welch et al., Mineralogical Magazine, 2001; COD 9009520). The relaxed volume is 0.8% larger. The relaxed crystal is less symmetric than the measured one: its cell's shape differs by strains of up to 0.4%, and its atoms are displaced by up to 0.03 Å.", "The measured magnetic order is antiferromagnetic, an incommensurate amplitude wave, k near (2/3, 2/3, 0), at 2 K, by neutron diffraction, on a powder (Perversi et al., Communications Physics, 2018).", "The measured ordered moment of its Fe atoms is 4.05 μB, the largest amplitude of a modulated moment, at 1.8 K, by neutron diffraction, on a powder (Perversi et al., Communications Physics, 2018).", "Another published value of the ordered moment of its Fe atoms is 3 ± 0.1 μB, in a non-coplanar order with six propagation vectors, by neutron diffraction, on a single crystal (Chaix et al., arXiv:2504.21142, 2025).", "The measured Néel temperature is 8.6 K, by neutron diffraction, on a powder (Perversi et al., Communications Physics, 2018).", "The measured highest Raman-active phonon that isn't an LO mode is 756 cm⁻¹, by Raman spectroscopy, on a single crystal (quoted by Ambrosetti and Bini, Molecules, 2022).", "A real order can be non-collinear, or repeat over a longer distance than any of the few arrangements that are calculated.", "An ordered moment that is measured by neutrons includes the orbital part, and in an antiferromagnet is lowered by zero-point fluctuations of the spins, while a calculated one is the spin within a sphere.", "Measured on Fe2GeO4 (spinel, Fd-3m): density 5.55 g/cm³.", "Measured on GeFe2O4 (spinel, Fd-3m): density 5.51 g/cm³ (calculated from cell).", "Measured on GeFe2O4 (spinel, Fd-3m): optical gap 2.3 eV (single crystal, approximate, optical absorption edge).", "Measured on Fe2GeO4 (Fd-3m): volume 10.63 Å³/atom (diffraction)."], "structure": {"origin_choice": 2, "cell": {"a": 5.953, "c": 8.469}, "sites": [["Fe", "8c", 0, 0, 0], ["Ge", "4b", 0, 0.25, 0.625], ["O", "16f", 0.0054, 0.0062, 0.7463]], "relaxed_in": "r²SCAN+U (U = 2.5 eV on Fe)", "before_relaxation": {"source": "a measured one from the Crystallography Open Database", "space_group": "Fd-3m", "origin_choice": 2, "cell": {"a": 8.413}, "sites": [["Fe", "16c", 0, 0, 0], ["Ge", "8b", 0.375, 0.375, 0.375], ["O", "32e", 0.2534, 0.2534, 0.2534]]}}, "notes_on_the_results": {"notes": ["The crystal's structure is within 0.1 Å of space group Fd-3m.", "The crystal's relaxation began in space group Fd-3m with 14 atoms in the primitive cell, and didn't keep that symmetry.", "Through its 6 O, Fe shares edges with 6 Fe, and corners with 6 Ge. Through its 4 O, Ge shares corners with 12 Fe.", "Learned potentials relaxed some other structures of this formula and put them higher, and DFT didn't calculate them, so one may still be lower.", "The lowest calculated mixture of competing phases rests on the fitted energy of Fe, with which that metal's compounds are usually off by 0.1 eV for each of its atoms, and seldom by over 0.3. Alloys and other metal-rich compounds of Fe are left out in r²SCAN+U, and one of them might lower the mixture.", "Occupations of the d shells' natural orbitals, out of 1 for each spin, with U = 2.5 eV on Fe: Fe, majority 1.00 × 2, 0.99 × 3 and minority 0.97, 0.12, 0.10, 0.04, 0.03.", "The electrons with a U may settle in several states, and this is the lowest that a search found in this cell. The orbitals with a U have less symmetry than the starting structure, and the atoms were free to follow."]}, "run_times": {"relaxation_and_ground_state": ["r²SCAN+U single point, 14 runs: from 7 s (14 atoms, 4×4×4 k-mesh, light settings) to 26 s (28 atoms, 24 k-points, spin-polarised, light settings) on 4 vCPUs (AMD EPYC), summing to 3.8 min.", "r²SCAN+U single point, 2 runs (28 atoms, 32 k-points, spin-polarised, light settings): 11 s each on 16 vCPUs (AMD EPYC).", "r²SCAN+U search for the lowest filling of the orbitals, 3 runs (spin-polarised, light settings): from 26 s (28 atoms, 8 k-points) to 62 s (14 atoms, 16 k-points) on 4 vCPUs (AMD EPYC), summing to 2.5 min.", "r²SCAN+U relaxation (14 atoms, 4×4×4 k-mesh, spin-polarised, 6 steps): 28 s on 4 vCPUs (Intel Xeon).", "r²SCAN+U relaxation, 5 runs (spin-polarised): from 13 s (14 atoms, 4×4×4 k-mesh, 4 steps) to 93 s (28 atoms, 216 k-points, 5 steps) on 16 vCPUs (AMD EPYC), summing to 2.5 min.", "r²SCAN+U single point with band energies, 2 runs (28 atoms, 216 k-points, spin-polarised): 57 s (bands at 10 k-points) and 82 s (bands at 77 k-points) on 16 vCPUs (AMD EPYC).", "Together these used 1.8 vCPU-hours."]}}